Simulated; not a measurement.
{"formula": "Sr3MgRh2O9", "space_group": "P-3m1", "property": "band gap", "method": {"name": "HSE06, without phonons or spin–orbit coupling", "program": "dft", "known_error": "In our one test on a magnet of a 4d or 5d metal HSE06's gap was about 2 eV wider than the measured one, and in 44 magnetic insulators of 3d metals it missed by 0.7 eV on average."}, "notes": ["Whether the gap is direct is judged in the zone of the magnetic cell, which is twice as large as the crystal's primitive cell and folds its bands.", "The remaining notes are on the crystal's structure and ground state.", "Without a U, r²SCAN can turn an insulating oxide or halide with moments into a metal.", "r²SCAN can give a metal moments that are too large, or that the real one lacks, and can choose the wrong order."], "caution": "Some of these results are doubtful; see the notes after them.", "values": {"band_gap_eV": 0.36, "gap_type": "indirect", "least_direct_gap_eV": 0.88}, "structure": {"cell": {"a": 5.553, "c": 6.814}, "sites": [["Sr", "1a", 0, 0, 0], ["Sr", "2d", "1/3", "2/3", 0.3388], ["Mg", "1b", 0, 0, 0.5], ["Rh", "2d", "1/3", "2/3", 0.831], ["O", "3e", 0.5, 0, 0], ["O", "6i", 0.1709, 0.8291, 0.6723]], "relaxed_in": "r²SCAN", "starting_structure": "a calculated one from the Alexandria database"}, "ground_state": {"method": "r²SCAN", "program": "dft", "energy_above_hull_meV_per_atom": 0, "band_gap_eV": 0.0, "magnetic_order": "antiferromagnetic"}, "notes_on_the_results": {"notes": ["HSE06's state is the lower of two that were found with the d or f orbitals filled differently, by 10 meV per atom.", "HSE06 can hold up moments and open a false gap in a compound of a 4d or 5d metal that is really a metal, as many ruthenates and molybdates are.", "The remaining notes are on the crystal's structure and ground state.", "The Rh ions lie on a symmetry axis and, by a rough count from the net moment, may have their d level partly filled. Uniform strains that split it led to no clearly lower state, but no run started from a Jahn–Teller distortion that alternates from ion to ion. So r²SCAN could have missed a gap that needs such a distortion, or an order of the orbitals or charges.", "The ground state leaves out spin–orbit coupling, which is strong on Rh, and can change or remove the moments, and with them the order and any gap."]}, "run_times": {"this_property": ["HSE06 single point with band energies, 3 runs (30 atoms, 50 k-points, spin-polarised): from 83 s (bands at 6 k-points) to 4.9 min (bands at 20 k-points) on 32 vCPUs (AMD EPYC), summing to 10 min.", "PBEsol+U single point, 3 runs (30 atoms, 9 k-points, spin-polarised): 11 to 42 s each on 4 vCPUs (AMD EPYC), summing to 65 s.", "PBEsol+U search for the lowest filling of the orbitals (30 atoms, 9 k-points, spin-polarised, light settings): 6.7 min on 4 vCPUs (AMD EPYC).", "PBEsol+U single point, 2 runs (30 atoms, 9 k-points, spin-polarised): 17 to 18 s each on 4 vCPUs (AMD EPYC).", "Together these used 6.1 vCPU-hours."]}}